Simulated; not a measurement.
{"material": "Ru on BeTe(110)", "family": "semiconductors under one contact", "design": {"semiconductor": "BeTe", "face": "(110)", "contact": "Ru"}, "name": "Ru on BeTe(110)", "semiconductor": "BeTe", "semiconductor_face": "(110)", "contact": "Ru", "contact_structure": "hcp", "contact_space_group": "P6_3/mmc", "spin": "none, so any magnetic order is left out", "terminating_element": null, "segregated_element": null, "method": "Periodic cells of alternating semiconductor and contact, each with two interfaces and its own orientation of the contact, which takes the strain. The learned potential PET-MAD chose each cell's endings and arrangement. Our DFT code then relaxed all but the semiconductor's middle in r²SCAN (PAW, 480 eV). A barrier joins r²SCAN's Fermi level to the bulk's HSE06 band edges through the electrostatic potential in that middle, with spin–orbit coupling in the valence edge. It and the interface energy are means of the cell's two interfaces. The interface energy is against the bulk semiconductor and the strained contact, whose strain energy is the learned potential's, at the chemical potentials given, which are in the middle of any range that is left free, and against the pure element for any added atoms. That with no reservoir has each cell at the potentials that favour it least, of those that the two crystals allow. A relaxation has settled once its forces are under 0.12 eV/Å and the next step promises under 0.03 eV, or once they are under 0.35 eV/Å and two steps have gained under 0.03 eV.", "check_against_measurements": {"summary": "The calculated electron barriers were compared with 84 published values, for cleanly laid metals and a few silicides on 16 semiconductors, and their difference between two semiconductors under one contact was 0.42 eV off (root mean square), or 0.38 eV without two partly finished cases. Diamond, SiC, GaN and ZnO were then set aside, as their barriers had been 0.6 to 1.2 eV off in separate checks of changing the contact, and on the other eleven it was 0.30 eV off, against 0.58 eV for predicting none, with barriers that were 0.16 eV too low on average, and nearly 0.4 eV on ZnS, ZnTe and CdTe. The difference between two contacts on one III–V crystal was worse than predicting none, and so was that between two nitrides or other such compounds on Si or Ge. On Ge, counting a later comparison, six of the seven contacts that were calculated under 0.35 eV measure 0.49 to 0.60. The ordered alloys, InAs, GaSb, AlSb, AlP, BP, BAs, BeTe, CdSe, the polar faces of CdS, compound contacts on any of these but Si and Ge, hole barriers, interface energies and the effect of changing the face are unchecked.", "properties": {"electron barrier": {"bar": "missed, with an error in a change of 0.42 eV, against a bar of 0.40 and 1.50 for predicting no change, once two partly finished cases are counted", "least_change_taken_as_resolved": "0.45 eV"}}, "failed": {"a barrier's change between two contacts on one III–V crystal": "an error in a change of 0.22 eV, against a bar of 0.40 and 0.17 for predicting no change", "a barrier's change between two nitrides or other such compounds on Si or Ge": "an error in a change of 0.36 eV, against a bar of 0.40 and 0.26 for predicting no change"}}, "notes": ["every interface is clean and at 0 K; the search lets the outer 3 to 4 Å of each crystal mix, which for a reactive metal can take up most or all of the contact, as that may be only 11 Å thick", "the search is short and can miss the lowest arrangement, and the barriers have no image lowering or band bending", "the k-mesh is shifted to leave out the zone's centre, so states at a band's very edge aren't sampled; a negative barrier means that the Fermi level lies in the band, and its size is rough", "VASP supplied the band edges' small steps from the k-mesh to the true extrema, and the spin–orbit shift"], "caution": "Some of these results are doubtful; see the notes after them.", "electron_barrier_eV": 1.43, "hole_barrier_eV": 0.98, "hse06_band_gap_eV": 2.41, "interface_energy_J_per_m2": 1.76, "interface_energy_with_no_reservoir_J_per_m2": 2.02, "values_are": "means over the cells", "cells_without_a_result": 0, "barrier_standard_error_eV": 0.07, "barrier_standard_error_is": "from the 0.14 eV by which such a contact's cells usually scatter", "chemical_potentials_against_the_elements_eV": {"Be": -0.47, "Te": -0.47, "Ru": 0.0}, "cells": [{"contact_face": "(0001)", "contact_strains_percent": [2.0, -4.3], "area_angstrom2": 68.0, "formula": "Be34Ru88Te42", "electron_barrier_eV": 1.35, "hole_barrier_eV": 1.06, "interface_energy_J_per_m2": 1.66, "rough_electron_barriers_at_the_semiconductors_upper_and_lower_faces_from_the_field_in_its_middle_eV": [1.46, 1.23], "k_mesh": [4, 4, 1], "largest_force_eV_per_angstrom": 0.115, "relaxation_settled": true, "thickest_mixed_layer_angstrom": 0.0, "contact_atoms": 88, "contact_atoms_over_3.6_angstrom_from_the_semiconductors": 66, "structure_from_the_learned_potential": {"lattice_angstrom": [[4.002, 5.66, 0.0], [-8.005, 5.66, 0.0], [-5.344, 0.684, 46.686]], "species": ["Ru", "Ru", "Ru", "Ru", "Ru", "Ru", "Ru", "Ru", "Ru", "Ru", "Ru", "Ru", "Ru", "Ru", "Ru", "Ru", "Ru", "Ru", "Ru", "Ru", "Ru", "Ru", "Be", "Te", "Te", "Te", "Te", "Te", "Te", "Te", "Te", "Be", "Be", "Be", "Be", "Be", "Be", "Te", "Te", "Te", "Te", "Te", "Te", "Be", "Be", "Be", "Te", "Te", "Te", "Be", "Be", "Be", "Te", "Te", "Te", "Be", "Be", "Be", "Te", "Te", "Te", "Be", "Be", "Be", "Te", "Te", "Te", "Be", "Be", "Be", "Te", "Te", "Te", "Be", "Be", "Be", "Te", "Te", "Te", "Be", "Be", "Be", "Te", "Te", "Te", "Be", "Be", "Be", "Be", "Be", "Be", "Te", "Te", "Te", "Te", "Te", "Te", "Te", "Ru", "Ru", "Ru", "Ru", "Ru", "Ru", "Ru", "Ru", "Ru", "Ru", "Ru", "Ru", "Ru", "Ru", "Ru", "Ru", "Ru", "Ru", "Ru", "Ru", "Ru", "Ru", "Ru", "Ru", "Ru", "Ru", "Ru", "Ru", "Ru", "Ru", "Ru", "Ru", "Ru", "Ru", "Ru", "Ru", "Ru", "Ru", "Ru", "Ru", "Ru", "Ru", "Ru", "Ru", "Ru", "Ru", "Ru", "Ru", "Ru", "Ru", "Ru", "Ru", "Ru", "Ru", "Ru", "Ru", "Ru", "Ru", "Ru", "Ru", "Ru", "Ru", "Ru", "Ru", "Ru", "Ru"], "cartesian_positions_angstrom": [[1.737, 5.843, -18.137], [-5.21, 6.866, -18.15], [-2.653, 7.384, -18.144], [-0.842, 5.281, -18.111], [-4.474, 9.434, -18.119], [-0.091, 7.9, -18.103], [-5.899, 4.274, -18.108], [0.975, 3.25, -18.109], [-3.376, 4.777, -18.081], [0.257, 0.673, -18.082], [-1.553, 2.755, -18.07], [-1.2, 6.802, -16.097], [0.642, 4.765, -16.084], [-3.779, 6.316, -16.077], [-5.565, 8.344, -16.077], [1.338, 7.314, -16.042], [-6.274, 5.79, -16.046], [-3.027, 8.893, -16.044], [3.146, 5.257, -15.987], [-4.492, 3.711, -15.899], [-0.109, 2.212, -15.895], [-1.912, 4.276, -15.829], [-2.567, 7.392, -14.274], [0.402, 0.608, -13.85], [-0.266, 3.872, -13.801], [-0.137, 7.47, -13.783], [-3.52, 5.09, -13.771], [-4.423, 8.862, -13.721], [2.003, 7.165, -10.157], [-2.008, 7.163, -10.151], [-6.002, 7.161, -10.145], [-0.004, 0.388, -9.521], [-0.001, 6.053, -9.521], [-4.005, 6.043, -9.515], [-1.998, 2.801, -8.057], [-2.003, 8.463, -8.053], [-6.003, 8.465, -8.052], [0.002, 4.232, -8.003], [-4.002, 9.89, -8.003], [-4.001, 4.225, -8.0], [-2.001, 7.075, -6.004], [-6.004, 7.075, -6.004], [-2.001, 1.415, -6.004], [-4.002, 5.66, -6.004], [-8.005, 5.66, -6.004], [0.0, 5.66, -6.004], [-4.002, 4.245, -4.002], [-4.002, 9.905, -4.002], [0.0, 4.245, -4.002], [-2.001, 8.49, -4.002], [-6.004, 8.49, -4.002], [-2.001, 2.83, -4.002], [-2.001, 7.075, -2.001], [-6.004, 7.075, -2.001], [-2.001, 1.415, -2.001], [-4.002, 5.66, -2.001], [-8.005, 5.66, -2.001], [0.0, 5.66, -2.001], [-4.002, 4.245, 0.0], [-4.002, 9.905, 0.0], [0.0, 4.245, 0.0], [-2.001, 8.49, 0.0], [-6.004, 8.49, 0.0], [-2.001, 2.83, 0.0], [-2.001, 7.075, 2.001], [-6.004, 7.075, 2.001], [-2.001, 1.415, 2.001], [-4.002, 5.66, 2.001], [-8.005, 5.66, 2.001], [0.0, 5.66, 2.001], [-4.002, 4.245, 4.002], [-4.002, 9.905, 4.002], [0.0, 4.245, 4.002], [-2.001, 8.49, 4.002], [-6.004, 8.49, 4.002], [-2.001, 2.83, 4.002], [-2.001, 7.075, 6.004], [-6.004, 7.075, 6.004], [-2.001, 1.415, 6.004], [-4.002, 5.66, 6.004], [-8.005, 5.66, 6.004], [0.0, 5.66, 6.004], [-4.011, 9.889, 8.002], [-0.013, 4.23, 7.999], [-4.011, 4.228, 8.006], [-6.017, 8.472, 8.046], [-2.011, 2.802, 8.055], [-2.011, 8.462, 8.056], [-4.026, 6.049, 9.524], [-0.016, 6.044, 9.525], [-0.008, 0.381, 9.528], [-6.022, 7.183, 10.143], [1.992, 7.155, 10.147], [-2.021, 7.157, 10.151], [-4.336, 9.7, 13.55], [0.054, 7.838, 13.55], [-4.726, 5.704, 13.57], [-0.389, 3.875, 13.581], [-4.339, 3.934, 15.498], [0.755, 5.009, 15.687], [-5.446, 8.592, 15.698], [3.302, 5.52, 15.708], [-2.907, 9.122, 15.712], [-6.193, 6.056, 15.713], [-1.808, 4.502, 15.716], [-2.513, 1.895, 15.718], [0.016, 2.395, 15.727], [-1.109, 7.051, 15.74], [-3.579, 6.547, 15.744], [-0.362, 3.933, 17.77], [2.188, 4.432, 17.767], [-2.919, 3.417, 17.769], [-4.001, 8.055, 17.771], [0.372, 6.508, 17.781], [-1.429, 8.561, 17.782], [-3.273, 10.615, 17.786], [-4.732, 5.47, 17.786], [-6.548, 7.516, 17.828], [-1.078, 1.349, 17.846], [-2.185, 5.968, 17.853], [-1.077, 7.039, 19.97], [-1.8, 4.449, 19.969], [-2.536, 1.894, 19.968], [-2.891, 9.09, 19.96], [-3.634, 6.525, 19.965], [-4.35, 3.952, 19.955], [3.288, 5.482, 19.968], [-5.439, 8.581, 19.973], [-6.168, 5.997, 19.967], [0.743, 4.977, 19.956], [0.016, 2.414, 19.977], [-2.183, 5.978, 22.108], [-2.912, 3.405, 22.112], [0.366, 6.491, 22.107], [-3.999, 8.038, 22.111], [-4.728, 5.462, 22.113], [-1.454, 8.554, 22.109], [2.183, 4.434, 22.109], [-6.546, 7.519, 22.113], [-3.271, 10.606, 22.109], [-0.361, 3.922, 22.112], [-1.09, 1.346, 22.112], [-1.078, 7.035, 24.258], [-1.807, 4.462, 24.255], [-2.533, 1.886, 24.262], [-2.896, 9.091, 24.264], [-3.626, 6.52, 24.26], [-4.356, 3.944, 24.264], [3.29, 5.485, 24.258], [-5.444, 8.576, 24.262], [-6.173, 6.001, 24.263], [0.743, 4.975, 24.26], [0.015, 2.4, 24.264], [-2.179, 5.976, 26.401], [-2.915, 3.41, 26.395], [0.359, 6.487, 26.402], [-4.0, 8.044, 26.406], [-4.731, 5.464, 26.405], [-1.459, 8.544, 26.422], [2.187, 4.429, 26.406], [-6.541, 7.514, 26.41], [-3.279, 10.603, 26.414], [-0.366, 3.926, 26.395], [-1.088, 1.333, 26.403]]}, "structure_relaxed_in_r2scan": {"lattice_angstrom": [[4.002, 5.66, 0.0], [-8.005, 5.66, 0.0], [-5.346, 0.687, 46.67]], "species": ["Ru", "Ru", "Ru", "Ru", "Ru", "Ru", "Ru", "Ru", "Ru", "Ru", "Ru", "Ru", "Ru", "Ru", "Ru", "Ru", "Ru", "Ru", "Ru", "Ru", "Ru", "Ru", "Be", "Te", "Te", "Te", "Te", "Te", "Te", "Te", "Te", "Be", "Be", "Be", "Be", "Be", "Be", "Te", "Te", "Te", "Te", "Te", "Te", "Be", "Be", "Be", "Te", "Te", "Te", "Be", "Be", "Be", "Te", "Te", "Te", "Be", "Be", "Be", "Te", "Te", "Te", "Be", "Be", "Be", "Te", "Te", "Te", "Be", "Be", "Be", "Te", "Te", "Te", "Be", "Be", "Be", "Te", "Te", "Te", "Be", "Be", "Be", "Te", "Te", "Te", "Be", "Be", "Be", "Be", "Be", "Be", "Te", "Te", "Te", "Te", "Te", "Te", "Te", "Ru", "Ru", "Ru", "Ru", "Ru", "Ru", "Ru", "Ru", "Ru", "Ru", "Ru", "Ru", "Ru", "Ru", "Ru", "Ru", "Ru", "Ru", "Ru", "Ru", "Ru", "Ru", "Ru", "Ru", "Ru", "Ru", "Ru", "Ru", "Ru", "Ru", "Ru", "Ru", "Ru", "Ru", "Ru", "Ru", "Ru", "Ru", "Ru", "Ru", "Ru", "Ru", "Ru", "Ru", "Ru", "Ru", "Ru", "Ru", "Ru", "Ru", "Ru", "Ru", "Ru", "Ru", "Ru", "Ru", "Ru", "Ru", "Ru", "Ru", "Ru", "Ru", "Ru", "Ru", "Ru", "Ru"], "cartesian_positions_angstrom": [[1.722, 5.854, -18.149], [-5.216, 6.88, -18.136], [-2.653, 7.385, -18.144], [-0.849, 5.299, -18.117], [-4.478, 9.424, -18.124], [-0.09, 7.905, -18.114], [-5.905, 4.289, -18.094], [0.991, 3.242, -18.117], [-3.379, 4.784, -18.1], [0.274, 0.666, -18.125], [-1.561, 2.766, -18.069], [-1.2, 6.827, -16.104], [0.637, 4.772, -16.109], [-3.774, 6.322, -16.088], [-5.546, 8.394, -16.028], [1.344, 7.321, -16.052], [-6.296, 5.818, -16.044], [-3.03, 8.906, -16.043], [3.13, 5.292, -16.065], [-4.495, 3.713, -15.88], [-0.098, 2.225, -15.908], [-1.916, 4.301, -15.845], [-2.517, 7.374, -14.29], [0.278, 0.525, -13.872], [-0.246, 3.848, -13.838], [-0.083, 7.499, -13.798], [-3.588, 5.114, -13.786], [-4.32, 8.741, -13.622], [2.001, 7.158, -10.146], [-2.006, 7.161, -10.126], [-6.006, 7.155, -10.13], [-0.004, 0.368, -9.532], [-0.001, 6.035, -9.531], [-4.005, 6.032, -9.524], [-2.001, 2.801, -8.053], [-2.003, 8.464, -8.044], [-6.005, 8.464, -8.047], [-0.001, 4.222, -7.997], [-4.004, 9.881, -7.994], [-4.002, 4.219, -7.994], [-2.001, 7.075, -6.004], [-6.004, 7.075, -6.004], [-2.001, 1.415, -6.004], [-4.002, 5.66, -6.004], [-8.005, 5.66, -6.004], [0.0, 5.66, -6.004], [-4.002, 4.245, -4.002], [-4.002, 9.905, -4.002], [0.0, 4.245, -4.002], [-2.001, 8.49, -4.002], [-6.004, 8.49, -4.002], [-2.001, 2.83, -4.002], [-2.001, 7.075, -2.001], [-6.004, 7.075, -2.001], [-2.001, 1.415, -2.001], [-4.002, 5.66, -2.001], [-8.005, 5.66, -2.001], [0.0, 5.66, -2.001], [-4.002, 4.245, 0.0], [-4.002, 9.905, 0.0], [0.0, 4.245, 0.0], [-2.001, 8.49, 0.0], [-6.004, 8.49, 0.0], [-2.001, 2.83, 0.0], [-2.001, 7.075, 2.001], [-6.004, 7.075, 2.001], [-2.001, 1.415, 2.001], [-4.002, 5.66, 2.001], [-8.005, 5.66, 2.001], [0.0, 5.66, 2.001], [-4.002, 4.245, 4.002], [-4.002, 9.905, 4.002], [0.0, 4.245, 4.002], [-2.001, 8.49, 4.002], [-6.004, 8.49, 4.002], [-2.001, 2.83, 4.002], [-2.001, 7.075, 6.004], [-6.004, 7.075, 6.004], [-2.001, 1.415, 6.004], [-4.002, 5.66, 6.004], [-8.005, 5.66, 6.004], [0.0, 5.66, 6.004], [-4.008, 9.883, 7.992], [-0.011, 4.225, 7.991], [-4.013, 4.222, 7.996], [-6.014, 8.472, 8.044], [-2.01, 2.804, 8.053], [-2.011, 8.461, 8.054], [-4.025, 6.036, 9.533], [-0.015, 6.031, 9.535], [-0.009, 0.37, 9.53], [-6.024, 7.178, 10.122], [1.993, 7.153, 10.13], [-2.021, 7.156, 10.138], [-4.324, 9.729, 13.577], [0.02, 7.841, 13.576], [-4.697, 5.71, 13.573], [-0.385, 3.853, 13.574], [-4.332, 3.924, 15.54], [0.748, 4.984, 15.696], [-5.427, 8.605, 15.74], [3.297, 5.511, 15.735], [-2.907, 9.102, 15.723], [-6.182, 6.039, 15.711], [-1.79, 4.479, 15.73], [-2.521, 1.87, 15.734], [0.029, 2.385, 15.724], [-1.093, 7.041, 15.775], [-3.582, 6.532, 15.753], [-0.351, 3.928, 17.789], [2.181, 4.454, 17.799], [-2.904, 3.416, 17.784], [-3.976, 8.043, 17.801], [0.384, 6.493, 17.801], [-1.436, 8.574, 17.797], [-3.251, 10.606, 17.801], [-4.732, 5.49, 17.806], [-6.544, 7.519, 17.82], [-1.072, 1.366, 17.839], [-2.187, 5.967, 17.846], [-1.084, 7.04, 19.945], [-1.802, 4.457, 19.979], [-2.538, 1.889, 19.951], [-2.892, 9.092, 19.964], [-3.63, 6.518, 19.959], [-4.354, 3.96, 19.938], [3.281, 5.498, 19.929], [-5.444, 8.585, 19.965], [-6.173, 6.005, 19.957], [0.74, 4.974, 19.96], [0.019, 2.407, 19.952], [-2.179, 5.988, 22.109], [-2.913, 3.41, 22.11], [0.369, 6.502, 22.103], [-4.003, 8.038, 22.103], [-4.724, 5.466, 22.12], [-1.45, 8.555, 22.109], [2.187, 4.442, 22.114], [-6.546, 7.532, 22.117], [-3.274, 10.618, 22.104], [-0.362, 3.92, 22.114], [-1.083, 1.351, 22.11], [-1.082, 7.039, 24.249], [-1.805, 4.462, 24.252], [-2.528, 1.883, 24.261], [-2.892, 9.088, 24.252], [-3.624, 6.515, 24.258], [-4.357, 3.946, 24.245], [3.285, 5.492, 24.241], [-5.446, 8.588, 24.257], [-6.169, 5.995, 24.259], [0.742, 4.969, 24.254], [0.011, 2.399, 24.259], [-2.177, 5.982, 26.413], [-2.908, 3.408, 26.396], [0.372, 6.495, 26.394], [-3.993, 8.05, 26.38], [-4.727, 5.47, 26.412], [-1.459, 8.552, 26.436], [2.185, 4.443, 26.422], [-6.542, 7.524, 26.403], [-3.269, 10.601, 26.42], [-0.359, 3.927, 26.397], [-1.08, 1.341, 26.414]]}}, {"contact_face": "(0001)", "contact_strains_percent": [-1.3, -3.3], "area_angstrom2": 90.6, "formula": "Be47Ru119Te55", "electron_barrier_eV": 1.55, "hole_barrier_eV": 0.86, "interface_energy_J_per_m2": 1.72, "rough_electron_barriers_at_the_semiconductors_upper_and_lower_faces_from_the_field_in_its_middle_eV": [1.74, 1.35], "k_mesh": [4, 2, 1], "largest_force_eV_per_angstrom": 0.045, "relaxation_settled": true, "thickest_mixed_layer_angstrom": 0.4, "contact_atoms": 119, "contact_atoms_over_3.6_angstrom_from_the_semiconductors": 85, "structure_from_the_learned_potential": {"lattice_angstrom": [[-8.005, 0.0, 0.0], [-4.002, -11.32, 0.0], [-1.761, 2.878, 45.676]], "species": ["Ru", "Ru", "Ru", "Ru", "Ru", "Ru", "Ru", "Ru", "Ru", "Ru", "Ru", "Ru", "Ru", "Ru", "Ru", "Ru", "Ru", "Ru", "Ru", "Ru", "Ru", "Ru", "Ru", "Ru", "Ru", "Ru", "Ru", "Ru", "Ru", "Ru", "Be", "Te", "Te", "Te", "Te", "Te", "Te", "Te", "Te", "Te", "Te", "Be", "Be", "Be", "Be", "Be", "Be", "Be", "Be", "Te", "Te", "Te", "Te", "Te", "Te", "Te", "Te", "Be", "Be", "Be", "Be", "Te", "Te", "Te", "Te", "Be", "Be", "Be", "Be", "Te", "Te", "Te", "Te", "Be", "Be", "Be", "Be", "Te", "Te", "Te", "Te", "Be", "Be", "Be", "Be", "Te", "Te", "Te", "Te", "Be", "Be", "Be", "Be", "Te", "Te", "Te", "Te", "Be", "Be", "Be", "Be", "Te", "Te", "Te", "Te", "Be", "Be", "Be", "Be", "Te", "Te", "Te", "Te", "Be", "Be", "Be", "Be", "Be", "Be", "Be", "Be", "Te", "Te", "Te", "Te", "Te", "Te", "Te", "Te", "Be", "Te", "Ru", "Ru", "Ru", "Ru", "Ru", "Ru", "Ru", "Ru", "Ru", "Ru", "Ru", "Ru", "Ru", "Ru", "Be", "Ru", "Ru", "Ru", "Ru", "Ru", "Ru", "Ru", "Ru", "Ru", "Ru", "Ru", "Ru", "Ru", "Ru", "Ru", "Ru", "Ru", "Ru", "Ru", "Ru", "Ru", "Ru", "Ru", "Ru", "Ru", "Ru", "Ru", "Ru", "Ru", "Ru", "Ru", "Ru", "Ru", "Ru", "Ru", "Ru", "Ru", "Ru", "Ru", "Ru", "Ru", "Ru", "Ru", "Ru", "Ru", "Ru", "Ru", "Ru", "Ru", "Ru", "Ru", "Ru", "Ru", "Ru", "Ru", "Ru", "Ru", "Ru", "Ru", "Ru", "Ru", "Ru", "Ru", "Ru", "Ru", "Ru", "Ru", "Ru", "Ru", "Ru", "Ru", "Ru", "Ru", "Ru", "Ru"], "cartesian_positions_angstrom": [[-7.57, -0.038, -18.221], [-2.208, -0.024, -18.191], [-2.231, -4.551, -18.18], [-7.551, -4.548, -18.178], [-4.879, -9.07, -18.163], [-4.887, -4.552, -18.151], [-6.256, -6.826, -18.155], [-0.904, -2.28, -18.156], [-10.225, -9.06, -18.132], [-4.894, -0.025, -18.14], [-6.2, -2.296, -18.139], [-8.883, -6.832, -18.122], [-3.54, -6.823, -18.114], [-7.565, -9.065, -18.106], [-3.576, -2.296, -18.116], [-8.904, -5.282, -16.108], [-3.551, -9.86, -16.102], [-6.19, -9.853, -16.094], [-3.552, -5.275, -16.086], [-6.22, -5.309, -16.087], [-6.229, -0.743, -16.095], [-7.563, -3.014, -16.087], [-4.891, -7.568, -16.075], [-0.879, -0.76, -16.086], [-3.545, -0.762, -16.082], [-2.209, -3.042, -16.068], [-8.899, -9.832, -16.049], [-7.531, -7.557, -15.835], [-4.882, -3.022, -15.845], [-10.271, -7.551, -15.854], [-7.5, -4.444, -14.262], [-7.448, -9.408, -13.877], [-3.8, -8.543, -13.88], [-4.918, -1.246, -13.866], [-0.869, -2.332, -13.842], [-4.944, -4.767, -13.824], [-8.899, -6.453, -13.75], [-9.992, -9.828, -10.164], [-2.013, -4.158, -10.167], [-5.987, -9.823, -10.143], [-6.018, -4.148, -10.131], [-3.988, -10.939, -9.526], [-8.021, -5.271, -9.529], [-7.993, -10.933, -9.518], [-4.012, -5.268, -9.522], [-10.004, -8.521, -8.066], [-2.003, -2.86, -8.063], [-6.001, -8.515, -8.056], [-6.007, -2.848, -8.043], [-8.005, -7.093, -8.006], [-4.001, -7.093, -8.004], [-8.006, -1.433, -7.999], [-4.001, -1.434, -7.998], [-10.006, -9.905, -6.004], [-6.004, -9.905, -6.004], [-6.004, -4.245, -6.004], [-2.001, -4.245, -6.004], [-8.005, -5.66, -6.004], [-4.002, -5.66, -6.004], [-4.002, 0.0, -6.004], [-8.005, 0.0, -6.004], [-8.005, -7.075, -4.002], [-4.002, -7.075, -4.002], [-4.002, -1.415, -4.002], [-8.005, -1.415, -4.002], [-6.004, -2.83, -4.002], [-2.001, -2.83, -4.002], [-6.004, -8.49, -4.002], [-10.006, -8.49, -4.002], [-6.004, -4.245, -2.001], [-2.001, -4.245, -2.001], [-6.004, -9.905, -2.001], [-10.006, -9.905, -2.001], [-4.002, 0.0, -2.001], [-8.005, 0.0, -2.001], [-4.002, -5.66, -2.001], [-8.005, -5.66, -2.001], [-4.002, -1.415, 0.0], [-8.005, -1.415, 0.0], [-4.002, -7.075, 0.0], [-8.005, -7.075, 0.0], [-6.004, -8.49, 0.0], [-10.006, -8.49, 0.0], [-2.001, -2.83, 0.0], [-6.004, -2.83, 0.0], [-6.004, -9.905, 2.001], [-10.006, -9.905, 2.001], [-2.001, -4.245, 2.001], [-6.004, -4.245, 2.001], [-4.002, -5.66, 2.001], [-8.005, -5.66, 2.001], [0.0, 0.0, 2.001], [-4.002, 0.0, 2.001], [-4.002, -7.075, 4.002], [-8.005, -7.075, 4.002], [-8.005, -1.415, 4.002], [-4.002, -1.415, 4.002], [-2.001, -2.83, 4.002], [-6.004, -2.83, 4.002], [-10.006, -8.49, 4.002], [-6.004, -8.49, 4.002], [-2.001, -4.245, 6.004], [-6.004, -4.245, 6.004], [-10.006, -9.905, 6.004], [-6.004, -9.905, 6.004], [0.0, 0.0, 6.004], [-4.002, 0.0, 6.004], [-8.005, -5.66, 6.004], [-4.002, -5.66, 6.004], [-4.005, -7.118, 7.967], [-8.007, -7.119, 7.991], [-4.006, -1.41, 8.046], [-8.009, -1.369, 8.063], [-6.038, -2.808, 7.996], [-6.002, -8.522, 7.998], [-10.0, -8.487, 8.024], [-1.99, -2.824, 8.025], [-4.037, -5.309, 9.486], [-8.062, -5.54, 9.78], [-7.939, -11.119, 9.865], [-0.025, 0.113, 10.04], [-6.089, -4.21, 9.973], [-2.017, -4.192, 10.049], [-5.972, -9.777, 10.052], [-9.977, -9.825, 10.129], [-8.009, -1.052, 12.384], [-8.054, -6.88, 12.344], [-4.066, -7.714, 12.425], [-3.924, -0.27, 12.459], [-9.527, -9.073, 12.593], [-4.236, -3.973, 12.818], [-4.037, -6.089, 14.495], [-9.35, -10.721, 14.482], [-4.035, -1.855, 14.521], [-10.698, -8.442, 14.541], [-7.964, -8.469, 14.548], [-3.983, -10.747, 14.565], [-6.665, -1.734, 14.594], [-6.68, -6.15, 14.592], [-1.324, -1.695, 14.612], [-6.649, -10.745, 14.594], [-9.324, -6.178, 14.607], [-5.333, -8.474, 14.605], [-7.984, -3.95, 14.688], [-2.499, -3.938, 14.712], [-5.456, -3.948, 14.909], [-6.652, -0.155, 16.634], [-7.987, -6.961, 16.648], [-3.996, -0.168, 16.65], [-5.311, -6.926, 16.659], [-9.322, -9.219, 16.649], [-1.311, -0.15, 16.665], [-2.672, -6.931, 16.667], [-3.989, -9.205, 16.681], [-7.983, -2.416, 16.702], [-2.671, -2.413, 16.72], [-6.67, -9.22, 16.704], [-5.323, -2.422, 16.75], [-3.974, -4.665, 16.767], [-9.286, -4.705, 16.782], [-6.647, -4.693, 16.78], [-6.658, -10.739, 18.859], [-9.325, -10.731, 18.844], [-3.991, -1.664, 18.889], [-3.982, -10.731, 18.856], [-6.659, -1.665, 18.886], [-5.316, -3.938, 18.883], [-1.317, -1.67, 18.885], [-7.981, -3.933, 18.916], [-6.655, -6.218, 18.882], [-2.642, -3.936, 18.903], [-9.321, -6.221, 18.885], [-7.994, -8.469, 18.87], [-3.986, -6.205, 18.872], [-10.654, -8.466, 18.856], [-5.323, -8.465, 18.864], [-6.655, -9.212, 21.018], [-9.325, -9.212, 21.018], [-3.989, -0.15, 21.023], [-3.984, -9.211, 21.016], [-6.652, -0.15, 21.02], [-5.322, -2.417, 21.041], [-1.316, -0.151, 21.02], [-7.989, -2.414, 21.041], [-6.65, -4.688, 21.047], [-2.652, -2.414, 21.037], [-9.321, -4.688, 21.043], [-7.988, -6.949, 21.03], [-3.984, -4.685, 21.046], [-2.654, -6.949, 21.03], [-5.318, -6.946, 21.027], [-6.654, -10.734, 23.179], [-9.323, -10.731, 23.186], [-3.986, -1.673, 23.197], [-3.983, -10.732, 23.183], [-6.652, -1.673, 23.191], [-5.317, -3.941, 23.197], [-1.317, -1.672, 23.198], [-7.988, -3.941, 23.198], [-6.653, -6.204, 23.202], [-2.651, -3.939, 23.196], [-9.324, -6.205, 23.198], [-7.992, -8.467, 23.182], [-3.981, -6.203, 23.199], [-10.656, -8.466, 23.187], [-5.316, -8.468, 23.179], [-6.658, -9.215, 25.313], [-9.324, -9.216, 25.337], [-3.99, -0.149, 25.339], [-3.978, -9.218, 25.333], [-6.65, -0.157, 25.344], [-5.323, -2.424, 25.348], [-1.314, -0.146, 25.342], [-7.982, -2.421, 25.343], [-6.652, -4.676, 25.352], [-2.651, -2.424, 25.349], [-9.328, -4.687, 25.353], [-7.994, -6.941, 25.347], [-3.981, -4.678, 25.362], [-2.648, -6.946, 25.362], [-5.31, -6.943, 25.339]]}, "structure_relaxed_in_r2scan": {"lattice_angstrom": [[-8.005, 0.0, 0.0], [-4.002, -11.32, 0.0], [-1.774, 2.877, 45.686]], "species": ["Ru", "Ru", "Ru", "Ru", "Ru", "Ru", "Ru", "Ru", "Ru", "Ru", "Ru", "Ru", "Ru", "Ru", "Ru", "Ru", "Ru", "Ru", "Ru", "Ru", "Ru", "Ru", "Ru", "Ru", "Ru", "Ru", "Ru", "Ru", "Ru", "Ru", "Be", "Te", "Te", "Te", "Te", "Te", "Te", "Te", "Te", "Te", "Te", "Be", "Be", "Be", "Be", "Be", "Be", "Be", "Be", "Te", "Te", "Te", "Te", "Te", "Te", "Te", "Te", "Be", "Be", "Be", "Be", "Te", "Te", "Te", "Te", "Be", "Be", "Be", "Be", "Te", "Te", "Te", "Te", "Be", "Be", "Be", "Be", "Te", "Te", "Te", "Te", "Be", "Be", "Be", "Be", "Te", "Te", "Te", "Te", "Be", "Be", "Be", "Be", "Te", "Te", "Te", "Te", "Be", "Be", "Be", "Be", "Te", "Te", "Te", "Te", "Be", "Be", "Be", "Be", "Te", "Te", "Te", "Te", "Be", "Be", "Be", "Be", "Be", "Be", "Be", "Be", "Te", "Te", "Te", "Te", "Te", "Te", "Te", "Te", "Be", "Te", "Ru", "Ru", "Ru", "Ru", "Ru", "Ru", "Ru", "Ru", "Ru", "Ru", "Ru", "Ru", "Ru", "Ru", "Be", "Ru", "Ru", "Ru", "Ru", "Ru", "Ru", "Ru", "Ru", "Ru", "Ru", "Ru", "Ru", "Ru", "Ru", "Ru", "Ru", "Ru", "Ru", "Ru", "Ru", "Ru", "Ru", "Ru", "Ru", "Ru", "Ru", "Ru", "Ru", "Ru", "Ru", "Ru", "Ru", "Ru", "Ru", "Ru", "Ru", "Ru", "Ru", "Ru", "Ru", "Ru", "Ru", "Ru", "Ru", "Ru", "Ru", "Ru", "Ru", "Ru", "Ru", "Ru", "Ru", "Ru", "Ru", "Ru", "Ru", "Ru", "Ru", "Ru", "Ru", "Ru", "Ru", "Ru", "Ru", "Ru", "Ru", "Ru", "Ru", "Ru", "Ru", "Ru", "Ru", "Ru", "Ru", "Ru"], "cartesian_positions_angstrom": [[-7.558, -0.033, -18.214], [-2.203, -0.018, -18.182], [-2.218, -4.545, -18.178], [-7.544, -4.54, -18.183], [-4.877, -9.066, -18.175], [-4.881, -4.551, -18.166], [-6.24, -6.818, -18.152], [-0.891, -2.278, -18.166], [-10.216, -9.063, -18.148], [-4.885, -0.011, -18.158], [-6.199, -2.288, -18.15], [-8.871, -6.822, -18.155], [-3.536, -6.812, -18.142], [-7.555, -9.062, -18.134], [-3.555, -2.287, -18.138], [-8.899, -5.28, -16.121], [-3.556, -9.854, -16.124], [-6.192, -9.848, -16.103], [-3.541, -5.28, -16.097], [-6.211, -5.307, -16.095], [-6.215, -0.744, -16.108], [-7.558, -3.006, -16.091], [-4.88, -7.574, -16.074], [-0.87, -0.767, -16.085], [-3.55, -0.763, -16.089], [-2.199, -3.034, -16.064], [-8.886, -9.817, -16.072], [-7.526, -7.561, -15.864], [-4.868, -3.015, -15.92], [-10.256, -7.557, -15.921], [-7.488, -4.436, -14.296], [-7.468, -9.457, -13.889], [-3.725, -8.57, -13.904], [-4.939, -1.26, -13.888], [-0.881, -2.302, -13.853], [-4.91, -4.785, -13.858], [-8.836, -6.422, -13.756], [-9.993, -9.824, -10.153], [-2.028, -4.163, -10.148], [-5.988, -9.825, -10.135], [-6.033, -4.151, -10.121], [-3.986, -10.952, -9.532], [-8.032, -5.289, -9.529], [-7.995, -10.951, -9.534], [-4.027, -5.286, -9.527], [-10.006, -8.523, -8.057], [-2.009, -2.859, -8.053], [-6.003, -8.519, -8.048], [-6.012, -2.852, -8.037], [-8.008, -7.101, -8.0], [-4.005, -7.1, -7.999], [-8.01, -1.438, -7.995], [-4.006, -1.437, -7.997], [-10.006, -9.905, -6.004], [-6.004, -9.905, -6.004], [-6.004, -4.245, -6.004], [-2.001, -4.245, -6.004], [-8.005, -5.66, -6.004], [-4.002, -5.66, -6.004], [-4.002, 0.0, -6.004], [-8.005, 0.0, -6.004], [-8.005, -7.075, -4.002], [-4.002, -7.075, -4.002], [-4.002, -1.415, -4.002], [-8.005, -1.415, -4.002], [-6.004, -2.83, -4.002], [-2.001, -2.83, -4.002], [-6.004, -8.49, -4.002], [-10.006, -8.49, -4.002], [-6.004, -4.245, -2.001], [-2.001, -4.245, -2.001], [-6.004, -9.905, -2.001], [-10.006, -9.905, -2.001], [-4.002, 0.0, -2.001], [-8.005, 0.0, -2.001], [-4.002, -5.66, -2.001], [-8.005, -5.66, -2.001], [-4.002, -1.415, 0.0], [-8.005, -1.415, 0.0], [-4.002, -7.075, 0.0], [-8.005, -7.075, 0.0], [-6.004, -8.49, 0.0], [-10.006, -8.49, 0.0], [-2.001, -2.83, 0.0], [-6.004, -2.83, 0.0], [-6.004, -9.905, 2.001], [-10.006, -9.905, 2.001], [-2.001, -4.245, 2.001], [-6.004, -4.245, 2.001], [-4.002, -5.66, 2.001], [-8.005, -5.66, 2.001], [0.0, 0.0, 2.001], [-4.002, 0.0, 2.001], [-4.002, -7.075, 4.002], [-8.005, -7.075, 4.002], [-8.005, -1.415, 4.002], [-4.002, -1.415, 4.002], [-2.001, -2.83, 4.002], [-6.004, -2.83, 4.002], [-10.006, -8.49, 4.002], [-6.004, -8.49, 4.002], [-2.001, -4.245, 6.004], [-6.004, -4.245, 6.004], [-10.006, -9.905, 6.004], [-6.004, -9.905, 6.004], [0.0, 0.0, 6.004], [-4.002, 0.0, 6.004], [-8.005, -5.66, 6.004], [-4.002, -5.66, 6.004], [-4.002, -7.113, 7.964], [-8.004, -7.114, 7.98], [-4.004, -1.409, 8.034], [-8.003, -1.379, 8.052], [-6.031, -2.81, 7.99], [-5.998, -8.521, 7.996], [-9.995, -8.487, 8.025], [-1.992, -2.826, 8.024], [-4.041, -5.314, 9.491], [-8.065, -5.503, 9.734], [-7.924, -11.113, 9.841], [-0.004, 0.139, 9.994], [-6.091, -4.2, 9.964], [-2.026, -4.185, 10.046], [-5.958, -9.773, 10.037], [-9.958, -9.823, 10.121], [-7.964, -1.071, 12.398], [-8.001, -6.82, 12.374], [-4.036, -7.709, 12.458], [-3.9, -0.267, 12.47], [-9.567, -9.151, 12.655], [-4.251, -3.965, 12.841], [-4.021, -6.12, 14.566], [-9.334, -10.729, 14.52], [-4.014, -1.804, 14.57], [-10.705, -8.44, 14.6], [-7.962, -8.451, 14.555], [-3.984, -10.766, 14.581], [-6.656, -1.729, 14.632], [-6.678, -6.16, 14.624], [-1.302, -1.704, 14.608], [-6.659, -10.753, 14.612], [-9.327, -6.191, 14.603], [-5.322, -8.464, 14.628], [-8.016, -3.951, 14.682], [-2.519, -3.934, 14.698], [-5.453, -3.958, 14.921], [-6.643, -0.158, 16.658], [-7.988, -6.962, 16.681], [-3.992, -0.175, 16.687], [-5.317, -6.935, 16.681], [-9.321, -9.223, 16.668], [-1.318, -0.159, 16.682], [-2.663, -6.934, 16.69], [-3.992, -9.219, 16.698], [-7.98, -2.427, 16.708], [-2.658, -2.425, 16.717], [-6.665, -9.224, 16.696], [-5.321, -2.435, 16.764], [-3.979, -4.663, 16.789], [-9.297, -4.698, 16.757], [-6.655, -4.693, 16.779], [-6.662, -10.727, 18.85], [-9.332, -10.724, 18.836], [-3.991, -1.663, 18.892], [-3.99, -10.722, 18.842], [-6.666, -1.659, 18.897], [-5.328, -3.93, 18.872], [-1.319, -1.662, 18.866], [-7.995, -3.928, 18.901], [-6.659, -6.21, 18.896], [-2.645, -3.929, 18.883], [-9.33, -6.21, 18.872], [-7.996, -8.464, 18.861], [-3.991, -6.203, 18.878], [-10.658, -8.466, 18.845], [-5.331, -8.464, 18.847], [-6.655, -9.218, 21.035], [-9.328, -9.22, 21.036], [-3.988, -0.155, 21.045], [-3.986, -9.215, 21.037], [-6.657, -0.155, 21.04], [-5.324, -2.422, 21.037], [-1.319, -0.159, 21.038], [-7.995, -2.422, 21.038], [-6.655, -4.69, 21.057], [-2.651, -2.425, 21.033], [-9.323, -4.69, 21.064], [-7.991, -6.956, 21.049], [-3.984, -4.69, 21.062], [-2.651, -6.957, 21.034], [-5.319, -6.955, 21.03], [-6.66, -10.727, 23.18], [-9.324, -10.727, 23.183], [-3.99, -1.669, 23.206], [-3.987, -10.726, 23.183], [-6.652, -1.671, 23.195], [-5.317, -3.935, 23.172], [-1.32, -1.668, 23.198], [-7.988, -3.939, 23.203], [-6.656, -6.199, 23.212], [-2.659, -3.936, 23.196], [-9.324, -6.196, 23.197], [-7.99, -8.46, 23.19], [-3.989, -6.197, 23.203], [-10.658, -8.46, 23.187], [-5.321, -8.465, 23.182], [-6.657, -9.216, 25.358], [-9.324, -9.223, 25.361], [-3.986, -0.158, 25.369], [-3.978, -9.221, 25.362], [-6.649, -0.161, 25.376], [-5.321, -2.426, 25.372], [-1.311, -0.156, 25.356], [-7.984, -2.424, 25.355], [-6.653, -4.682, 25.376], [-2.652, -2.43, 25.363], [-9.317, -4.69, 25.38], [-7.994, -6.952, 25.37], [-3.98, -4.685, 25.387], [-2.651, -6.951, 25.357], [-5.311, -6.95, 25.369]]}}, {"contact_face": "(0001)", "contact_strains_percent": [2.0, -4.3], "area_angstrom2": 68.0, "formula": "Be37Ru79Te39", "electron_barrier_eV": 1.37, "hole_barrier_eV": 1.03, "interface_energy_J_per_m2": 1.8, "k_mesh": [4, 4, 1], "largest_force_eV_per_angstrom": 0.039, "relaxation_settled": true, "thickest_mixed_layer_angstrom": 0.5, "contact_atoms": 79, "contact_atoms_over_3.6_angstrom_from_the_semiconductors": 57, "structure_from_the_learned_potential": {"lattice_angstrom": [[4.002, 5.66, 0.0], [-8.005, 5.66, 0.0], [-1.46, -1.03, 41.199]], "species": ["Ru", "Ru", "Ru", "Ru", "Ru", "Ru", "Ru", "Ru", "Ru", "Ru", "Ru", "Ru", "Ru", "Ru", "Ru", "Ru", "Ru", "Ru", "Ru", "Ru", "Ru", "Ru", "Be", "Be", "Te", "Te", "Ru", "Te", "Te", "Te", "Te", "Be", "Be", "Be", "Be", "Be", "Be", "Te", "Te", "Te", "Te", "Te", "Te", "Be", "Be", "Be", "Te", "Te", "Te", "Be", "Be", "Be", "Te", "Te", "Te", "Be", "Be", "Be", "Te", "Te", "Te", "Be", "Be", "Be", "Te", "Te", "Te", "Be", "Be", "Be", "Te", "Te", "Te", "Be", "Be", "Be", "Te", "Te", "Te", "Be", "Be", "Be", "Te", "Te", "Te", "Be", "Be", "Be", "Be", "Be", "Be", "Te", "Te", "Te", "Te", "Ru", "Te", "Te", "Be", "Be", "Ru", "Ru", "Ru", "Ru", "Ru", "Ru", "Ru", "Ru", "Ru", "Ru", "Ru", "Ru", "Ru", "Ru", "Ru", "Ru", "Ru", "Ru", "Ru", "Ru", "Ru", "Ru", "Ru", "Ru", "Ru", "Ru", "Ru", "Ru", "Ru", "Ru", "Ru", "Ru", "Ru", "Ru", "Ru", "Ru", "Ru", "Ru", "Ru", "Ru", "Ru", "Ru", "Ru", "Ru", "Ru", "Ru", "Ru", "Ru", "Ru", "Ru", "Ru", "Ru", "Ru", "Ru", "Ru"], "cartesian_positions_angstrom": [[-3.901, 6.727, -16.32], [-4.272, 9.329, -16.314], [-6.076, 5.186, -16.305], [0.824, 7.27, -16.292], [-6.462, 7.755, -16.304], [3.352, 6.228, -16.301], [1.178, 4.672, -16.276], [-1.714, 8.262, -16.266], [-1.359, 5.683, -16.252], [-1.004, 3.138, -16.257], [-3.544, 4.17, -16.236], [-4.873, 7.908, -14.271], [-1.642, 1.713, -14.228], [-7.11, 6.365, -14.237], [0.21, 5.878, -14.211], [-2.725, 9.479, -14.221], [2.746, 4.845, -14.201], [-2.407, 6.864, -14.17], [0.583, 3.233, -14.159], [-0.216, 8.385, -14.145], [-4.604, 5.417, -14.14], [-1.952, 4.289, -13.997], [-6.217, 7.721, -12.404], [-1.884, 8.118, -12.335], [-0.123, 4.469, -12.013], [-3.701, 4.221, -11.982], [-3.955, 7.012, -11.916], [-4.023, 9.759, -11.924], [2.052, 7.104, -10.145], [-6.095, 7.057, -10.021], [-1.918, 7.152, -9.998], [-4.074, 11.28, -9.922], [0.105, 5.726, -9.896], [-3.994, 5.76, -9.889], [-1.98, 2.746, -8.07], [-6.02, 8.503, -7.987], [-2.002, 8.535, -7.963], [-3.972, 4.244, -8.014], [-0.011, 4.23, -7.998], [-4.016, 9.875, -7.975], [-2.001, 7.075, -6.004], [-6.004, 7.075, -6.004], [-2.001, 1.415, -6.004], [-4.002, 5.66, -6.004], [-8.005, 5.66, -6.004], [0.0, 5.66, -6.004], [-4.002, 4.245, -4.002], [-4.002, 9.905, -4.002], [0.0, 4.245, -4.002], [-2.001, 8.49, -4.002], [-6.004, 8.49, -4.002], [-2.001, 2.83, -4.002], [-2.001, 7.075, -2.001], [-6.004, 7.075, -2.001], [-2.001, 1.415, -2.001], [-4.002, 5.66, -2.001], [-8.005, 5.66, -2.001], [0.0, 5.66, -2.001], [-4.002, 4.245, 0.0], [-4.002, 9.905, 0.0], [0.0, 4.245, 0.0], [-2.001, 8.49, 0.0], [-6.004, 8.49, 0.0], [-2.001, 2.83, 0.0], [-2.001, 7.075, 2.001], [-6.004, 7.075, 2.001], [-2.001, 1.415, 2.001], [-4.002, 5.66, 2.001], [-8.005, 5.66, 2.001], [0.0, 5.66, 2.001], [-4.002, 4.245, 4.002], [-4.002, 9.905, 4.002], [0.0, 4.245, 4.002], [-2.001, 8.49, 4.002], [-6.004, 8.49, 4.002], [-2.001, 2.83, 4.002], [-2.001, 7.075, 6.004], [-6.004, 7.075, 6.004], [-2.001, 1.415, 6.004], [-4.002, 5.66, 6.004], [-8.005, 5.66, 6.004], [0.0, 5.66, 6.004], [-0.017, 4.216, 7.976], [-4.018, 4.23, 7.997], [-3.978, 9.903, 8.013], [-6.01, 8.534, 7.965], [-2.022, 2.844, 7.985], [-1.985, 8.407, 8.069], [-4.003, 11.422, 9.884], [-3.907, 5.724, 9.896], [-0.077, 5.623, 9.922], [-5.93, 7.15, 10.002], [1.902, 7.06, 10.021], [-1.961, 7.102, 10.144], [-0.034, 4.102, 11.93], [0.032, 1.351, 11.922], [-3.718, 9.884, 11.986], [-4.142, 4.467, 12.018], [-5.897, 8.121, 12.336], [-2.23, 2.053, 12.407], [-1.965, 9.949, 13.999], [3.388, 5.417, 14.146], [-4.232, 8.384, 14.151], [-3.432, 3.232, 14.161], [-6.424, 6.864, 14.176], [-1.269, 4.843, 14.205], [-3.805, 5.877, 14.214], [1.264, 3.818, 14.228], [-1.654, 7.372, 14.234], [0.882, 6.364, 14.242], [-0.883, 2.246, 14.274], [-3.552, 9.83, 16.239], [-1.012, 8.797, 16.26], [-5.37, 5.681, 16.255], [-5.725, 8.261, 16.27], [-2.833, 4.671, 16.279], [-3.186, 7.269, 16.295], [-0.66, 6.226, 16.305], [-2.468, 2.094, 16.307], [1.92, 5.185, 16.31], [-0.28, 3.667, 16.318], [0.093, 1.066, 16.325], [-4.177, 8.437, 18.448], [3.47, 5.336, 18.452], [0.911, 6.366, 18.471], [-1.627, 7.404, 18.463], [-6.349, 6.88, 18.451], [-0.904, 2.256, 18.465], [-3.457, 3.283, 18.452], [-1.997, 9.972, 18.435], [1.288, 3.79, 18.461], [-1.278, 4.83, 18.463], [-3.818, 5.859, 18.446], [-3.183, 7.246, 20.596], [-3.54, 9.82, 20.597], [1.911, 5.19, 20.599], [-0.642, 6.22, 20.61], [-5.363, 5.701, 20.596], [0.093, 1.074, 20.599], [-2.46, 2.106, 20.606], [-1.0, 8.794, 20.6], [-5.725, 8.277, 20.6], [-0.277, 3.649, 20.605], [-2.825, 4.673, 20.604], [-4.164, 8.422, 22.741], [3.464, 5.336, 22.731], [0.922, 6.374, 22.744], [-1.631, 7.409, 22.755], [-6.356, 6.886, 22.738], [-0.907, 2.253, 22.751], [-3.453, 3.282, 22.769], [-1.986, 9.968, 22.75], [1.273, 3.8, 22.743], [-1.273, 4.83, 22.759], [-3.802, 5.852, 22.751]]}, "structure_relaxed_in_r2scan": {"lattice_angstrom": [[4.002, 5.66, 0.0], [-8.005, 5.66, 0.0], [-1.457, -1.01, 41.154]], "species": ["Ru", "Ru", "Ru", "Ru", "Ru", "Ru", "Ru", "Ru", "Ru", "Ru", "Ru", "Ru", "Ru", "Ru", "Ru", "Ru", "Ru", "Ru", "Ru", "Ru", "Ru", "Ru", "Be", "Be", "Te", "Te", "Ru", "Te", "Te", "Te", "Te", "Be", "Be", "Be", "Be", "Be", "Be", "Te", "Te", "Te", "Te", "Te", "Te", "Be", "Be", "Be", "Te", "Te", "Te", "Be", "Be", "Be", "Te", "Te", "Te", "Be", "Be", "Be", "Te", "Te", "Te", "Be", "Be", "Be", "Te", "Te", "Te", "Be", "Be", "Be", "Te", "Te", "Te", "Be", "Be", "Be", "Te", "Te", "Te", "Be", "Be", "Be", "Te", "Te", "Te", "Be", "Be", "Be", "Be", "Be", "Be", "Te", "Te", "Te", "Te", "Ru", "Te", "Te", "Be", "Be", "Ru", "Ru", "Ru", "Ru", "Ru", "Ru", "Ru", "Ru", "Ru", "Ru", "Ru", "Ru", "Ru", "Ru", "Ru", "Ru", "Ru", "Ru", "Ru", "Ru", "Ru", "Ru", "Ru", "Ru", "Ru", "Ru", "Ru", "Ru", "Ru", "Ru", "Ru", "Ru", "Ru", "Ru", "Ru", "Ru", "Ru", "Ru", "Ru", "Ru", "Ru", "Ru", "Ru", "Ru", "Ru", "Ru", "Ru", "Ru", "Ru", "Ru", "Ru", "Ru", "Ru", "Ru", "Ru"], "cartesian_positions_angstrom": [[-3.914, 6.69, -16.307], [-4.288, 9.276, -16.311], [-6.105, 5.145, -16.29], [0.821, 7.227, -16.263], [-6.472, 7.699, -16.283], [3.346, 6.187, -16.275], [1.164, 4.628, -16.279], [-1.722, 8.214, -16.264], [-1.369, 5.639, -16.243], [-1.031, 3.088, -16.237], [-3.562, 4.118, -16.267], [-4.887, 7.858, -14.253], [-1.659, 1.675, -14.201], [-7.12, 6.321, -14.202], [0.211, 5.823, -14.201], [-2.746, 9.438, -14.214], [2.729, 4.798, -14.19], [-2.425, 6.836, -14.177], [0.558, 3.21, -14.174], [-0.211, 8.349, -14.163], [-4.583, 5.354, -14.198], [-1.98, 4.254, -13.988], [-6.247, 7.624, -12.412], [-1.853, 8.074, -12.342], [-0.166, 4.431, -12.02], [-3.749, 4.223, -11.976], [-3.971, 7.084, -11.87], [-4.035, 9.825, -11.934], [2.035, 7.098, -10.113], [-6.079, 7.082, -9.99], [-1.926, 7.143, -9.982], [-4.059, 11.312, -9.919], [0.08, 5.73, -9.893], [-3.992, 5.762, -9.919], [-1.985, 2.759, -8.062], [-6.01, 8.52, -7.985], [-2.0, 8.536, -7.973], [-3.975, 4.248, -8.006], [-0.012, 4.234, -7.991], [-4.005, 9.892, -7.976], [-2.001, 7.075, -6.004], [-6.004, 7.075, -6.004], [-2.001, 1.415, -6.004], [-4.002, 5.66, -6.004], [-8.005, 5.66, -6.004], [0.0, 5.66, -6.004], [-4.002, 4.245, -4.002], [-4.002, 9.905, -4.002], [0.0, 4.245, -4.002], [-2.001, 8.49, -4.002], [-6.004, 8.49, -4.002], [-2.001, 2.83, -4.002], [-2.001, 7.075, -2.001], [-6.004, 7.075, -2.001], [-2.001, 1.415, -2.001], [-4.002, 5.66, -2.001], [-8.005, 5.66, -2.001], [0.0, 5.66, -2.001], [-4.002, 4.245, 0.0], [-4.002, 9.905, 0.0], [0.0, 4.245, 0.0], [-2.001, 8.49, 0.0], [-6.004, 8.49, 0.0], [-2.001, 2.83, 0.0], [-2.001, 7.075, 2.001], [-6.004, 7.075, 2.001], [-2.001, 1.415, 2.001], [-4.002, 5.66, 2.001], [-8.005, 5.66, 2.001], [0.0, 5.66, 2.001], [-4.002, 4.245, 4.002], [-4.002, 9.905, 4.002], [0.0, 4.245, 4.002], [-2.001, 8.49, 4.002], [-6.004, 8.49, 4.002], [-2.001, 2.83, 4.002], [-2.001, 7.075, 6.004], [-6.004, 7.075, 6.004], [-2.001, 1.415, 6.004], [-4.002, 5.66, 6.004], [-8.005, 5.66, 6.004], [0.0, 5.66, 6.004], [-0.003, 4.235, 7.981], [-4.015, 4.236, 7.994], [-3.975, 9.912, 8.011], [-6.002, 8.542, 7.971], [-2.008, 2.863, 7.984], [-1.986, 8.422, 8.062], [-3.991, 11.433, 9.922], [-3.925, 5.737, 9.894], [-0.06, 5.661, 9.921], [-5.927, 7.154, 9.984], [1.926, 7.089, 9.993], [-1.971, 7.106, 10.116], [-0.031, 4.18, 11.939], [0.03, 1.437, 11.875], [-3.754, 9.903, 11.981], [-4.17, 4.441, 12.024], [-5.85, 8.076, 12.344], [-2.241, 1.982, 12.414], [-1.98, 9.931, 13.992], [3.424, 5.37, 14.205], [-4.215, 8.364, 14.166], [-3.448, 3.227, 14.181], [-6.429, 6.854, 14.186], [-1.274, 4.815, 14.194], [-3.8, 5.843, 14.206], [1.254, 3.793, 14.225], [-1.666, 7.354, 14.205], [0.882, 6.336, 14.201], [-0.887, 2.211, 14.262], [-3.562, 9.797, 16.276], [-1.032, 8.762, 16.234], [-5.376, 5.658, 16.247], [-5.725, 8.23, 16.272], [-2.841, 4.645, 16.285], [-3.184, 7.244, 16.271], [-0.659, 6.203, 16.28], [-2.476, 2.055, 16.29], [1.9, 5.166, 16.298], [-0.29, 3.633, 16.313], [0.087, 1.047, 16.317], [-4.183, 8.413, 18.414], [3.463, 5.326, 18.431], [0.911, 6.351, 18.432], [-1.628, 7.387, 18.438], [-6.354, 6.864, 18.429], [-0.904, 2.238, 18.432], [-3.466, 3.262, 18.416], [-1.991, 9.953, 18.409], [1.288, 3.772, 18.436], [-1.282, 4.816, 18.424], [-3.82, 5.847, 18.408], [-3.183, 7.229, 20.569], [-3.541, 9.805, 20.585], [1.911, 5.174, 20.579], [-0.643, 6.2, 20.589], [-5.364, 5.683, 20.579], [0.093, 1.058, 20.579], [-2.454, 2.089, 20.58], [-0.997, 8.775, 20.574], [-5.73, 8.262, 20.586], [-0.28, 3.63, 20.584], [-2.825, 4.652, 20.578], [-4.167, 8.406, 22.719], [3.465, 5.324, 22.722], [0.914, 6.358, 22.725], [-1.636, 7.382, 22.748], [-6.358, 6.87, 22.729], [-0.918, 2.232, 22.746], [-3.451, 3.266, 22.752], [-1.994, 9.957, 22.728], [1.266, 3.787, 22.742], [-1.277, 4.817, 22.753], [-3.807, 5.837, 22.731]]}}, {"contact_face": "(10-10)", "contact_strains_percent": [3.0, -4.6], "area_angstrom2": 90.6, "formula": "Be49Ru93Te53", "electron_barrier_eV": 1.45, "hole_barrier_eV": 0.96, "interface_energy_J_per_m2": 1.85, "rough_electron_barriers_at_the_semiconductors_upper_and_lower_faces_from_the_field_in_its_middle_eV": [1.3, 1.59], "k_mesh": [4, 2, 1], "largest_force_eV_per_angstrom": 0.116, "relaxation_settled": true, "thickest_mixed_layer_angstrom": 1.9, "contact_atoms": 93, "contact_atoms_over_3.6_angstrom_from_the_semiconductors": 55, "structure_from_the_learned_potential": {"lattice_angstrom": [[4.002, 5.66, 0.0], [-12.007, 5.66, 0.0], [-0.136, -1.967, 41.781]], "species": ["Ru", "Ru", "Ru", "Ru", "Ru", "Ru", "Ru", "Ru", "Ru", "Ru", "Ru", "Ru", "Ru", "Ru", "Ru", "Ru", "Ru", "Ru", "Ru", "Ru", "Ru", "Ru", "Ru", "Ru", "Be", "Ru", "Ru", "Ru", "Ru", "Ru", "Ru", "Ru", "Be", "Be", "Te", "Ru", "Te", "Te", "Te", "Te", "Te", "Te", "Te", "Be", "Be", "Be", "Be", "Be", "Be", "Be", "Be", "Te", "Te", "Te", "Te", "Te", "Te", "Te", "Te", "Be", "Be", "Be", "Be", "Te", "Te", "Te", "Te", "Be", "Be", "Be", "Be", "Te", "Te", "Te", "Te", "Be", "Be", "Be", "Be", "Te", "Te", "Te", "Te", "Be", "Be", "Be", "Be", "Te", "Te", "Te", "Te", "Be", "Be", "Be", "Be", "Te", "Te", "Te", "Te", "Be", "Be", "Be", "Be", "Te", "Te", "Te", "Te", "Be", "Be", "Be", "Be", "Te", "Te", "Te", "Te", "Be", "Be", "Be", "Be", "Be", "Be", "Be", "Be", "Te", "Te", "Te", "Te", "Te", "Te", "Te", "Te", "Te", "Ru", "Ru", "Ru", "Ru", "Ru", "Be", "Be", "Ru", "Ru", "Ru", "Ru", "Ru", "Ru", "Ru", "Ru", "Ru", "Ru", "Ru", "Ru", "Ru", "Ru", "Ru", "Ru", "Ru", "Ru", "Ru", "Ru", "Ru", "Ru", "Ru", "Ru", "Ru", "Ru", "Ru", "Ru", "Ru", "Ru", "Ru", "Ru", "Ru", "Ru", "Ru", "Ru", "Ru", "Ru", "Ru", "Ru", "Ru", "Ru", "Ru", "Ru", "Ru", "Ru", "Ru", "Ru", "Ru", "Ru", "Ru", "Ru", "Ru", "Ru", "Ru", "Ru"], "cartesian_positions_angstrom": [[-1.677, 7.317, -16.885], [-6.701, 5.86, -16.869], [-0.668, 3.069, -16.874], [1.813, 3.757, -16.869], [-3.18, 2.352, -16.861], [-4.21, 6.596, -16.853], [-9.192, 5.175, -16.848], [-7.687, 10.124, -16.828], [-2.424, 4.834, -16.123], [-10.937, 6.946, -16.101], [-8.442, 7.645, -16.088], [2.577, 6.244, -16.054], [0.063, 5.543, -16.035], [-5.956, 8.334, -16.024], [-3.437, 9.066, -16.03], [-4.949, 4.113, -16.025], [-1.906, 2.701, -14.587], [-8.983, 9.757, -14.582], [-2.966, 6.935, -14.562], [-6.419, 10.495, -14.562], [-7.99, 5.586, -14.517], [0.627, 3.36, -14.517], [-0.42, 7.655, -14.502], [-5.454, 6.248, -14.472], [-9.691, 7.289, -14.037], [-3.62, 4.486, -13.823], [-0.147, 0.975, -13.796], [-1.194, 5.24, -13.79], [-4.723, 8.618, -13.774], [1.331, 5.961, -13.738], [-7.24, 8.003, -13.74], [-6.178, 3.729, -13.625], [-1.855, 7.242, -12.526], [-2.828, 2.36, -12.465], [-7.811, 10.169, -12.216], [-4.062, 6.553, -12.193], [-8.028, 4.747, -12.058], [0.315, 4.167, -11.985], [-4.575, 3.973, -11.516], [-6.007, 7.271, -10.144], [-2.031, 1.463, -10.122], [-9.993, 7.196, -10.072], [-2.032, 6.873, -10.028], [-11.948, 5.802, -9.914], [0.072, 5.592, -9.91], [-8.001, 5.87, -9.86], [-4.165, 5.759, -9.791], [-9.99, 8.459, -8.008], [-2.008, 2.816, -8.03], [-2.028, 8.466, -8.017], [-5.977, 8.538, -8.014], [-8.006, 9.922, -8.027], [-7.977, 4.266, -8.029], [0.013, 4.202, -7.962], [-4.034, 4.208, -7.949], [-6.004, 7.075, -6.004], [-2.001, 7.075, -6.004], [-10.006, 7.075, -6.004], [-2.001, 1.415, -6.004], [-8.005, 5.66, -6.004], [-4.002, 5.66, -6.004], [0.0, 0.0, -6.004], [0.0, 5.66, -6.004], [-8.005, 4.245, -4.002], [-4.002, 4.245, -4.002], [-8.005, 9.905, -4.002], [0.0, 4.245, -4.002], [-6.004, 8.49, -4.002], [-6.004, 2.83, -4.002], [2.001, 2.83, -4.002], [-2.001, 2.83, -4.002], [-6.004, 7.075, -2.001], [-2.001, 7.075, -2.001], [-10.006, 7.075, -2.001], [-2.001, 1.415, -2.001], [-8.005, 5.66, -2.001], [-4.002, 5.66, -2.001], [0.0, 0.0, -2.001], [0.0, 5.66, -2.001], [-8.005, 4.245, 0.0], [-4.002, 4.245, 0.0], [-8.005, 9.905, 0.0], [0.0, 4.245, 0.0], [-6.004, 8.49, 0.0], [-6.004, 2.83, 0.0], [2.001, 2.83, 0.0], [-2.001, 2.83, 0.0], [-6.004, 7.075, 2.001], [-2.001, 7.075, 2.001], [-10.006, 7.075, 2.001], [-2.001, 1.415, 2.001], [-8.005, 5.66, 2.001], [-4.002, 5.66, 2.001], [0.0, 0.0, 2.001], [0.0, 5.66, 2.001], [-8.005, 4.245, 4.002], [-4.002, 4.245, 4.002], [-8.005, 9.905, 4.002], [0.0, 4.245, 4.002], [-6.004, 8.49, 4.002], [-6.004, 2.83, 4.002], [2.001, 2.83, 4.002], [-2.001, 2.83, 4.002], [-6.004, 7.075, 6.004], [-2.001, 7.075, 6.004], [-10.006, 7.075, 6.004], [-2.001, 1.415, 6.004], [-8.005, 5.66, 6.004], [-4.002, 5.66, 6.004], [0.0, 0.0, 6.004], [0.0, 5.66, 6.004], [-3.998, 4.222, 7.994], [-8.004, 4.235, 8.004], [0.008, 4.216, 7.996], [-7.999, 9.889, 8.006], [-2.003, 8.477, 8.04], [-6.0, 8.466, 8.062], [-1.998, 2.8, 8.062], [-9.998, 8.456, 8.073], [-4.003, 6.047, 9.501], [0.014, 6.042, 9.502], [-7.997, 6.058, 9.53], [0.016, 0.391, 9.531], [-1.991, 7.155, 10.11], [-5.987, 7.165, 10.16], [-1.996, 1.495, 10.159], [-9.994, 7.169, 10.189], [-1.102, 3.189, 13.948], [-2.403, 7.446, 13.952], [-7.522, 6.088, 13.977], [-8.331, 10.282, 13.984], [-4.384, 4.536, 14.969], [-6.961, 3.908, 15.498], [-1.835, 5.332, 15.509], [-0.736, 1.085, 15.534], [0.7, 6.037, 15.531], [-7.834, 8.177, 15.553], [-5.357, 8.839, 15.766], [-10.311, 7.523, 15.814], [-6.005, 6.382, 16.258], [-2.595, 2.841, 16.254], [-6.951, 10.652, 16.296], [-8.706, 5.686, 16.304], [-3.686, 7.141, 16.303], [-1.063, 7.771, 16.292], [0.006, 3.561, 16.31], [2.402, 4.272, 16.326], [-0.572, 5.682, 17.782], [1.928, 6.402, 17.784], [-6.575, 8.51, 17.838], [-5.586, 4.274, 17.827], [-4.092, 9.231, 17.842], [-9.08, 7.804, 17.861], [0.444, 1.426, 17.859], [-3.084, 4.991, 17.844], [-1.323, 3.203, 18.582], [-7.328, 6.045, 18.595], [-8.328, 10.289, 18.602], [-2.328, 7.454, 18.593], [-3.827, 2.518, 18.612], [-4.836, 6.748, 18.656], [1.185, 3.908, 18.651], [-9.832, 5.324, 18.7], [-0.822, 1.095, 20.168], [0.679, 6.045, 20.177], [-10.326, 7.462, 20.218], [-6.825, 3.914, 20.14], [-1.831, 5.326, 20.143], [-5.327, 8.864, 20.224], [-4.33, 4.618, 20.195], [-7.822, 8.165, 20.168], [-2.574, 2.853, 20.995], [-1.079, 7.804, 20.981], [-0.08, 3.575, 20.988], [-8.565, 5.685, 21.0], [-3.571, 7.092, 21.002], [-7.081, 10.64, 21.006], [-6.081, 6.39, 21.007], [2.434, 4.282, 20.998], [1.93, 6.395, 22.548], [-0.574, 5.689, 22.534], [0.423, 1.442, 22.539], [-4.066, 9.221, 22.547], [-3.074, 4.98, 22.56], [-6.579, 8.51, 22.551], [-5.581, 4.268, 22.546], [-9.072, 7.813, 22.548], [-3.831, 2.502, 23.349], [-2.324, 7.454, 23.352], [-1.312, 3.219, 23.347], [-9.826, 5.332, 23.344], [-4.831, 6.745, 23.366], [-8.324, 10.283, 23.367], [-7.329, 6.037, 23.368], [1.182, 3.92, 23.35]]}, "structure_relaxed_in_r2scan": {"lattice_angstrom": [[4.002, 5.66, 0.0], [-12.007, 5.66, 0.0], [-0.135, -1.974, 41.771]], "species": ["Ru", "Ru", "Ru", "Ru", "Ru", "Ru", "Ru", "Ru", "Ru", "Ru", "Ru", "Ru", "Ru", "Ru", "Ru", "Ru", "Ru", "Ru", "Ru", "Ru", "Ru", "Ru", "Ru", "Ru", "Be", "Ru", "Ru", "Ru", "Ru", "Ru", "Ru", "Ru", "Be", "Be", "Te", "Ru", "Te", "Te", "Te", "Te", "Te", "Te", "Te", "Be", "Be", "Be", "Be", "Be", "Be", "Be", "Be", "Te", "Te", "Te", "Te", "Te", "Te", "Te", "Te", "Be", "Be", "Be", "Be", "Te", "Te", "Te", "Te", "Be", "Be", "Be", "Be", "Te", "Te", "Te", "Te", "Be", "Be", "Be", "Be", "Te", "Te", "Te", "Te", "Be", "Be", "Be", "Be", "Te", "Te", "Te", "Te", "Be", "Be", "Be", "Be", "Te", "Te", "Te", "Te", "Be", "Be", "Be", "Be", "Te", "Te", "Te", "Te", "Be", "Be", "Be", "Be", "Te", "Te", "Te", "Te", "Be", "Be", "Be", "Be", "Be", "Be", "Be", "Be", "Te", "Te", "Te", "Te", "Te", "Te", "Te", "Te", "Te", "Ru", "Ru", "Ru", "Ru", "Ru", "Be", "Be", "Ru", "Ru", "Ru", "Ru", "Ru", "Ru", "Ru", "Ru", "Ru", "Ru", "Ru", "Ru", "Ru", "Ru", "Ru", "Ru", "Ru", "Ru", "Ru", "Ru", "Ru", "Ru", "Ru", "Ru", "Ru", "Ru", "Ru", "Ru", "Ru", "Ru", "Ru", "Ru", "Ru", "Ru", "Ru", "Ru", "Ru", "Ru", "Ru", "Ru", "Ru", "Ru", "Ru", "Ru", "Ru", "Ru", "Ru", "Ru", "Ru", "Ru", "Ru", "Ru", "Ru", "Ru", "Ru", "Ru"], "cartesian_positions_angstrom": [[-1.679, 7.336, -16.891], [-6.701, 5.86, -16.885], [-0.677, 3.075, -16.896], [1.812, 3.758, -16.877], [-3.181, 2.334, -16.847], [-4.212, 6.624, -16.849], [-9.199, 5.197, -16.863], [-7.688, 10.131, -16.853], [-2.424, 4.814, -16.102], [-10.933, 6.961, -16.111], [-8.45, 7.65, -16.095], [2.579, 6.245, -16.024], [0.053, 5.547, -16.054], [-5.955, 8.354, -16.002], [-3.447, 9.059, -16.05], [-4.958, 4.128, -16.014], [-1.9, 2.708, -14.584], [-8.993, 9.784, -14.59], [-2.982, 6.936, -14.569], [-6.422, 10.492, -14.565], [-7.997, 5.573, -14.539], [0.62, 3.395, -14.529], [-0.427, 7.635, -14.533], [-5.47, 6.253, -14.47], [-9.698, 7.29, -14.089], [-3.639, 4.493, -13.826], [-0.153, 1.012, -13.779], [-1.194, 5.271, -13.788], [-4.715, 8.608, -13.763], [1.315, 5.967, -13.755], [-7.241, 7.982, -13.732], [-6.184, 3.701, -13.643], [-1.862, 7.244, -12.527], [-2.765, 2.308, -12.478], [-7.828, 10.168, -12.233], [-4.043, 6.55, -12.189], [-8.025, 4.778, -12.077], [0.292, 4.185, -11.97], [-4.554, 3.943, -11.526], [-6.008, 7.257, -10.115], [-2.026, 1.446, -10.089], [-9.993, 7.196, -10.045], [-2.043, 6.88, -9.998], [-11.948, 5.809, -9.899], [0.062, 5.612, -9.886], [-7.997, 5.88, -9.854], [-4.151, 5.744, -9.81], [-9.987, 8.466, -8.004], [-2.01, 2.817, -8.03], [-2.034, 8.464, -8.025], [-5.973, 8.531, -8.019], [-8.002, 9.919, -8.017], [-7.978, 4.268, -8.024], [0.011, 4.202, -7.954], [-4.036, 4.206, -7.948], [-6.004, 7.075, -6.004], [-2.001, 7.075, -6.004], [-10.006, 7.075, -6.004], [-2.001, 1.415, -6.004], [-8.005, 5.66, -6.004], [-4.002, 5.66, -6.004], [0.0, 0.0, -6.004], [0.0, 5.66, -6.004], [-8.005, 4.245, -4.002], [-4.002, 4.245, -4.002], [-8.005, 9.905, -4.002], [0.0, 4.245, -4.002], [-6.004, 8.49, -4.002], [-6.004, 2.83, -4.002], [2.001, 2.83, -4.002], [-2.001, 2.83, -4.002], [-6.004, 7.075, -2.001], [-2.001, 7.075, -2.001], [-10.006, 7.075, -2.001], [-2.001, 1.415, -2.001], [-8.005, 5.66, -2.001], [-4.002, 5.66, -2.001], [0.0, 0.0, -2.001], [0.0, 5.66, -2.001], [-8.005, 4.245, 0.0], [-4.002, 4.245, 0.0], [-8.005, 9.905, 0.0], [0.0, 4.245, 0.0], [-6.004, 8.49, 0.0], [-6.004, 2.83, 0.0], [2.001, 2.83, 0.0], [-2.001, 2.83, 0.0], [-6.004, 7.075, 2.001], [-2.001, 7.075, 2.001], [-10.006, 7.075, 2.001], [-2.001, 1.415, 2.001], [-8.005, 5.66, 2.001], [-4.002, 5.66, 2.001], [0.0, 0.0, 2.001], [0.0, 5.66, 2.001], [-8.005, 4.245, 4.002], [-4.002, 4.245, 4.002], [-8.005, 9.905, 4.002], [0.0, 4.245, 4.002], [-6.004, 8.49, 4.002], [-6.004, 2.83, 4.002], [2.001, 2.83, 4.002], [-2.001, 2.83, 4.002], [-6.004, 7.075, 6.004], [-2.001, 7.075, 6.004], [-10.006, 7.075, 6.004], [-2.001, 1.415, 6.004], [-8.005, 5.66, 6.004], [-4.002, 5.66, 6.004], [0.0, 0.0, 6.004], [0.0, 5.66, 6.004], [-4.0, 4.221, 7.991], [-8.003, 4.231, 7.999], [0.005, 4.211, 7.992], [-8.001, 9.883, 8.0], [-2.001, 8.473, 8.032], [-5.999, 8.465, 8.053], [-2.001, 2.798, 8.055], [-10.001, 8.455, 8.063], [-4.002, 6.039, 9.512], [0.009, 6.028, 9.51], [-8.002, 6.042, 9.54], [0.006, 0.372, 9.541], [-1.992, 7.156, 10.098], [-5.993, 7.162, 10.147], [-2.002, 1.491, 10.145], [-10.005, 7.159, 10.166], [-1.056, 3.229, 13.96], [-2.44, 7.427, 13.96], [-7.536, 6.076, 13.986], [-8.301, 10.3, 14.001], [-4.376, 4.51, 15.104], [-6.988, 3.891, 15.506], [-1.829, 5.327, 15.507], [-0.756, 1.096, 15.549], [0.685, 6.068, 15.522], [-7.842, 8.18, 15.567], [-5.355, 8.865, 15.777], [-10.302, 7.536, 15.834], [-6.022, 6.428, 16.23], [-2.583, 2.816, 16.273], [-6.958, 10.658, 16.303], [-8.714, 5.68, 16.306], [-3.712, 7.134, 16.326], [-1.075, 7.76, 16.274], [0.015, 3.581, 16.32], [2.4, 4.28, 16.328], [-0.568, 5.679, 17.791], [1.939, 6.38, 17.798], [-6.569, 8.521, 17.844], [-5.586, 4.277, 17.811], [-4.096, 9.225, 17.864], [-9.082, 7.806, 17.861], [0.457, 1.428, 17.859], [-3.092, 4.981, 17.846], [-1.318, 3.209, 18.594], [-7.328, 6.042, 18.608], [-8.323, 10.284, 18.624], [-2.324, 7.455, 18.601], [-3.819, 2.498, 18.606], [-4.83, 6.766, 18.676], [1.177, 3.919, 18.662], [-9.83, 5.316, 18.708], [-0.822, 1.098, 20.163], [0.676, 6.05, 20.176], [-10.325, 7.458, 20.203], [-6.816, 3.918, 20.137], [-1.832, 5.328, 20.137], [-5.324, 8.87, 20.209], [-4.331, 4.613, 20.18], [-7.823, 8.164, 20.17], [-2.574, 2.857, 20.993], [-1.082, 7.803, 20.993], [-0.077, 3.575, 20.997], [-8.566, 5.689, 20.997], [-3.576, 7.096, 20.993], [-7.077, 10.639, 21.012], [-6.08, 6.393, 21.009], [2.436, 4.275, 20.997], [1.929, 6.392, 22.521], [-0.572, 5.686, 22.531], [0.422, 1.453, 22.531], [-4.072, 9.218, 22.538], [-3.08, 4.985, 22.534], [-6.576, 8.502, 22.545], [-5.583, 4.267, 22.534], [-9.08, 7.813, 22.538], [-3.826, 2.509, 23.346], [-2.32, 7.452, 23.329], [-1.329, 3.219, 23.324], [-9.828, 5.334, 23.341], [-4.828, 6.74, 23.358], [-8.33, 10.285, 23.337], [-7.331, 6.037, 23.34], [1.183, 3.923, 23.339]]}}], "notes_on_the_results": {"notes": ["in cells 1, 2 and 4 the two interfaces together are rich in the semiconductor's anions, as the search could choose among a face's endings and add atoms; a real contact with fewer to draw on could have another barrier", "in 1 of its 4 cells the two crystals have mixed, so the interface isn't abrupt: the barrier there is that of the mixed layer found, and not of the contact's own crystal and face, and the interface energy includes the heat of that reaction, as far as this thin cell and short search let it go", "the search could add or remove atoms at the chemical potentials given, as if from a reservoir, and the interface energy includes what that gained; had the two crystals been their only source, with pure elements left over, the same cells would give 2.02 J/m², or less if those elements reacted in turn"]}, "run_times": ["structure search with the learned potential PET-MAD, 6 runs (98 to 221 atoms): 560 to 1,083 s each on 16 vCPUs (AMD EPYC).", "r²SCAN relaxation in our DFT code, 3 runs (155 to 195 atoms): 256 to 546 s each on 16 vCPUs (AMD EPYC, Intel Xeon).", "r²SCAN single point in our DFT code (164 atoms): 547 s on 60 vCPUs (AMD EPYC).", "r²SCAN relaxation in our DFT code (221 atoms): 424 s on 60 vCPUs (Intel Xeon).", "r²SCAN single point in our DFT code, 2 runs (195 to 221 atoms): 139 to 354 s each on 60 vCPUs (AMD EPYC, Intel Xeon).", "r²SCAN single point in our DFT code (155 atoms): 360 s on 16 vCPUs (AMD EPYC)."]}